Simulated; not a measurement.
{"material": "amorphous In₅₅Si₂₅Al₁₃Zn₇ oxide", "nominal_atomic_percent": {"Al": 5.02, "In": 21.24, "O": 61.39, "Si": 9.65, "Zn": 2.7}, "how_its_cells_were_made": "The learned potential PET-MAD-S 1.6 cooled 6 melts of about 99 atoms (starting temperature 3300 to 4200 K) at 81 to 220 K/ps, with its pressure corrected to DFT's, to 45% of their starting temperature, and then to 300 K in a few ps. VASP, in r²SCAN+rVV10 without spin, then relaxed each glass's atoms and volume at 0 K. Springs kept the hot anions from pairing. So fast a quench leaves more disorder than a real glass has, and the composition may really crystallise or unmix.", "cell": "Number 2 of 6. One cell's values scatter about the glass's.", "atoms_in_the_cell": {"Al": 5, "In": 21, "O": 60, "Si": 9, "Zn": 3}, "structure": {"method": "A learned potential's quench, last relaxed in r²SCAN+rVV10 by our DFT code.", "cubic_cell_side_angstrom": 10.824, "positions_angstrom": {"Al": [[7.72, 4.27, 3.0], [10.78, 4.72, 3.95], [1.24, 2.55, 9.16], [1.14, 10.13, 2.1], [7.44, 5.68, 0.15]], "In": [[2.51, 7.12, 3.53], [9.64, 7.44, 3.58], [5.77, 3.03, 0.54], [7.67, 9.46, 5.05], [3.06, 4.91, 6.22], [5.36, 5.88, 8.31], [4.62, 8.59, 9.72], [10.29, 6.04, 6.58], [7.59, 3.61, 7.94], [2.74, 3.21, 3.41], [2.04, 7.3, 8.26], [3.09, 5.16, 0.31], [5.89, 8.2, 2.14], [10.2, 1.15, 3.28], [9.4, 1.15, 10.47], [1.83, 10.48, 8.74], [4.54, 8.67, 6.27], [10.57, 4.07, 1.26], [7.44, 9.51, 8.45], [0.77, 7.47, 0.5], [8.63, 9.03, 1.05]], "O": [[6.64, 4.82, 9.61], [9.31, 5.01, 8.15], [2.38, 0.14, 1.16], [7.61, 2.28, 6.13], [4.3, 9.13, 0.83], [10.62, 7.91, 7.4], [8.74, 9.98, 10.03], [2.7, 3.55, 9.79], [7.77, 8.44, 3.23], [7.27, 1.55, 0.27], [6.67, 5.23, 4.05], [9.15, 5.24, 10.78], [9.35, 4.9, 2.94], [1.57, 8.68, 9.84], [8.65, 2.01, 8.64], [8.6, 6.49, 5.33], [0.44, 6.25, 9.58], [8.52, 0.48, 4.35], [4.29, 10.27, 3.06], [9.07, 10.13, 7.13], [9.93, 8.98, 5.03], [6.23, 7.76, 8.7], [10.24, 10.34, 1.71], [5.2, 2.47, 9.49], [4.9, 0.88, 0.92], [1.39, 5.57, 1.36], [3.95, 6.68, 7.01], [6.93, 4.54, 1.45], [4.26, 2.0, 3.73], [0.9, 10.18, 6.81], [9.82, 7.43, 1.53], [9.77, 2.2, 1.47], [0.52, 6.35, 4.22], [6.14, 0.56, 4.57], [1.57, 8.43, 2.2], [3.81, 10.79, 5.59], [5.92, 10.37, 9.69], [2.79, 1.59, 8.41], [4.16, 3.95, 1.65], [7.06, 7.31, 0.64], [6.1, 7.47, 5.24], [0.52, 2.88, 7.62], [1.42, 5.7, 7.13], [0.07, 3.67, 10.02], [0.76, 3.43, 3.06], [10.56, 1.63, 5.45], [3.4, 9.15, 8.09], [3.32, 5.13, 4.15], [1.23, 0.21, 3.6], [6.73, 5.23, 6.74], [4.34, 6.89, 2.38], [4.23, 3.91, 7.63], [0.57, 1.0, 9.72], [2.06, 3.13, 5.48], [10.41, 4.16, 5.55], [2.77, 8.36, 5.12], [3.74, 6.55, 9.77], [6.41, 9.69, 6.65], [7.44, 2.66, 3.45], [6.83, 10.03, 1.42]], "Si": [[6.99, 6.14, 5.4], [0.55, 2.88, 6.05], [4.54, 0.54, 4.3], [6.32, 0.24, 0.28], [10.18, 5.07, 9.51], [7.39, 1.62, 4.67], [3.82, 2.81, 8.77], [3.88, 10.55, 1.49], [10.38, 9.29, 6.59]], "Zn": [[9.26, 1.29, 6.95], [1.99, 10.17, 5.14], [4.98, 5.23, 3.05]]}}, "density": {"method": "The volume that VASP's r²SCAN+rVV10 gave after the learned potential's quench.", "known_error": "It was 4% from the measured density (root mean square) in 45 oxide glasses and dense films.", "g_per_cm3": 5.18}, "thermal_conductivity": {"method": "Calculated by the harmonic theory of Allen and Feldman, in r²SCAN+rVV10 without spin, by our plane-wave PAW DFT code. That relaxed the cell's atoms again at its volume, to 0.003 eV/Å, and found its force constants by perturbation theory, at 500 eV and Γ. They were interpolated to 4×4×4 wavevectors, with the long-ranged forces of the Born charges. A mode's diffusivity sums its couplings to the others by the heat flux, and we gave that sum's delta function a Gaussian's standard deviation of 1.2 meV, which is four spacings of the lower half of the modes. The modes have Bose–Einstein statistics, and the structure is frozen at every temperature. Anharmonicity, the long free paths of sound waves, any electrons' heat and a film's interfaces are left out.", "known_error": "It usually reads low, and it failed its check on films. For about 55 bulk oxide glasses at room temperature, it gave a median 0.8 of the measured value, and 0.65 to 1.1 for eight in ten. About a quarter of those were measured as diffusivities, which we multiplied by our own heat capacities. For 19 oxide and nitride films the median was 0.8 too, but that range was 0.5 to 1.6, and it predicted the changes between one laboratory's films no better than assuming none. In–Zn and In–Ga–Zn oxides read 0.45 to 0.75, and no oxide of Hf or Zr could be checked. Other temperatures are nearly unchecked, and the cold values can be much lower still, as Si₃N₄'s was at 100 K.", "at_300_k_w_per_m_k": 0.678, "along_x_y_and_z_at_300_k_w_per_m_k": [0.673, 0.662, 0.7], "by_temperature_w_per_m_k": {"100 K": 0.397, "150 K": 0.513, "200 K": 0.589, "250 K": 0.641, "300 K": 0.678, "400 K": 0.725, "500 K": 0.752, "600 K": 0.768}}, "dielectric_response": {"method": "Perturbation theory in r²SCAN+rVV10 by our DFT code, on a shifted 2×2×2 mesh, with the ions' part from the harmonic modes at Γ. One soft mode can dominate that part in a cell.", "known_error": "These weren't themselves checked against measurements. In 356 oxide cells both constants were a median 2% above those of a method in VASP, whose static constant erred by about 25% against measured oxides. That one was 1.6 to 1.8 times too high for five of nine films with much La or Zr, and only 0.4 to 0.6 of the four highest measured constants, those of Nb₂O₅, SrTa₂O₆, LaLuO₃ and a bismuth borate.", "electronic_dielectric_constant": 3.55, "static_dielectric_constant": 12.2, "mean_born_charges_e": {"Al": 2.7, "In": 3.21, "O": -1.94, "Si": 3.23, "Zn": 2.1}}, "notes_on_the_results": {"remarks": ["1 of the 6 melts showed Bragg peaks at first, and ended amorphous only when cooled again, faster."]}, "run_times": ["r²SCAN+rVV10 relaxation, perturbation theory with a field and Allen–Feldman sums in our DFT code (98 atoms): 522 s on 16 vCPUs (AMD EPYC)."]}